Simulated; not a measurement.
{"title": "Electromigration: the electrons' wind on dissolved Hf as it jumps into a vacancy of Cu", "method": "Plane-wave PAW DFT, at 570 eV with a Fermi–Dirac smearing of 0.1 eV and no spin–orbit coupling, in a cell of 64 sites at the cold lattice. r²SCAN relaxed this named jump's ends, from shaken starts, and its path, by a nudged elastic band of five images, and searched its start and top for lower electronic states. Other routes through the crystal weren't searched here. On a spline through that band, and with no further relaxation, 7 images (half of them by symmetry) gave self-consistent Hamiltonians on 5×5×5 k-points, which the program projected on s, p and d orbitals on 2×2×2. The highest energy is that of a parabola through the top three. The wind is from our own script, and not from that program. It sets each Hamiltonian into the infinite crystal, solves for the scattered waves at the Fermi level (broadened by 0.06 eV) to all orders, fills them as a current would with one relaxation time for all, and sums their work on the atom and its yielding neighbours. Between images it interpolates the Hamiltonians by a cubic, and takes more points of that wherever the force peaks. PBEsol, RPBE and LAK take the same path, scaled to each one's own volume of the crystal, and start from the same spin state. This is a jump in the bulk, whereas atoms in a thin line mostly move along its boundaries and faces. LAK's energies aren't given.", "our tests": "From cells of 64 sites to ones of 108 or 125, r²SCAN's K changed by 1 to 11% for the own atoms of Al, Cu and Mo, by 9 µΩ·cm (over half of a value near zero) for Rh's, and by 40% for Ni in NiAl. From about 100 sites to twice as many, it changed by 7% for that jump and by 4% for one of Al in CuAl2. Twice as many images changed it by 2% or less for Mn in Cu and Nb in Al3Nb, by 3 and 12 µΩ·cm (17% and nearly all, of values near zero) for Ir in IrAl and Rh in RhSi, and by 6 to 48% for Co in Cu, Rh, Ir, W and Co2Si, whose electronic state seems to switch on the way. A band of 11 images changed it by at most 5% in five crooked jumps, and twice the broadening raised Mo's by 11%. On unrelaxed jumps in PBEsol, a rough second route through the program's own linear response gave the force at the top within about 15% in Cu and Al and 35% in Mo. The single relaxation time is untested, and matters most where electrons and holes nearly cancel.", "lab check": "This method missed its lab check. Against 14 firmly measured effective charges times resistivities, nearly all in noble or simple metals, the main method had the wrong sign in 1 (sodium, whose cold cell distorted), and erred by a factor of 1.7 on average, with a wrong sign counted as tenfold. Against 14 less certain ones it had the wrong sign in 4, and the factor was 3.3. In transition metals its sign was wrong in 3 of 4. Most measurements include the direct force, and laboratories differ severalfold. We found none for Ru, Mo, Rh, Ir, W or a compound.", "host": {"formula": "Cu", "structure": "fcc", "space group": "Fm-3m (225)", "a, b and c in r²SCAN, Å": [3.576, 3.576, 3.576]}, "jump": {"sites": "from the Cu site to another", "length, Å": 2.53, "in units of a, b and c": [0.0, 0.5, 0.5]}, "result": {"about": "K is the current's work over the whole jump, divided by the jump's length, the charge e and the current density. It's negative where the atom is pushed along the electrons' flow, towards the anode, and K over the metal's resistivity is the wind's part of this jump's effective charge Z*. The field's direct force isn't in it. An element's measured Z* combines all the jumps that carry it through the crystal, and a solute's also has the flow of vacancies around it.", "the wind's coefficient K, in µΩ·cm, for a current along the jump": {"r²SCAN": -199, "PBEsol": -205, "RPBE": -209, "LAK": -190}, "K with the Fermi level 0.05 eV lower and higher, in r²SCAN": [-185, -213], "direction": "As calculated, with the current along the jump, the wind pushes it along the electrons' flow in each method, and their range is 9% of their mean. This record's doubts may reach the sign too.", "the size of its mean force at 10 MA/cm², in r²SCAN, eV/µm": 0.2, "the highest energy over the start, with no current, eV": {"r²SCAN": 0.25, "PBEsol": 0.24, "RPBE": 0.26}, "rates": {"about": "The common logarithm of (kT/h) exp(−E/kT), per second, for this jump once the vacancy is there, with the highest energy as E. The prefactor is assumed, so it may be a power of ten or two off. In our tests, larger cells changed such barriers by up to 7%, or by up to about 2.5 powers of ten at 105 °C.", "105 °C": {"r²SCAN": 9.6, "PBEsol": 9.7, "RPBE": 9.4}, "400 °C": {"r²SCAN": 11.3, "PBEsol": 11.4, "RPBE": 11.2}}}, "along the path, in r²SCAN": {"the atom's progress along the jump at each image, Å": [0.34, 0.6, 0.92, 1.26, 1.6, 1.92, 2.18], "energy at each image, eV": [0.0, 0.06, 0.19, 0.25, 0.19, 0.06, 0.0], "K in each stretch between images, µΩ·cm": [-344, -268, -223, -222, -268, -343], "its nearest atoms in r²SCAN, Å": {"at the start": ["4 Cu at 2.55", "2 Cu at 2.61", "4 Cu at 2.71", "1 Cu at 2.82"], "at the top": ["4 Cu at 2.49", "4 Cu at 2.79"]}, "the whole defect's resistivity, µΩ·cm per at.%": {"by our script, with Ziman's formula, along the jump": {"at the start": 9.27, "at the middle image": 5.25}, "at the start, as a mean over directions": {"by that formula": 10.8, "by the program's own solver, in r²SCAN": 10.8}}}, "doubts": ["Some of these results are doubtful; see the notes after them."], "series": ["The electrons' wind on dissolved Hf in conductors for wiring", "The electrons' wind on atoms that jump 2.53 Å into a vacancy of Cu"], "structures, in r²SCAN": {"crystal": {"primitive vectors, Å": [[0.0, 1.7879, 1.7879], [1.7879, 0.0, 1.7879], [1.7879, 1.7879, 0.0]], "atoms, Å": ["Cu 0 0 0"], "supercell, in primitive vectors": [[4, 0, 0], [0, 4, 0], [0, 0, 4]]}, "the jump's two sites, Å": [[0.0, 0.0, 0.0], [0.0, 1.7879, 1.7879]], "the atom and its nearest at the start, from its first site": ["Hf -0.001 0.243 0.242", "Cu -1.949 1.867 -0.02", "Cu 1.949 1.865 -0.02", "Cu 1.947 -0.021 1.867", "Cu -1.949 -0.022 1.868", "Cu 0 1.843 -1.821", "Cu 0 -1.821 1.844", "Cu -1.793 0.025 -1.78", "Cu -1.793 -1.78 0.024", "Cu 1.792 0.024 -1.78", "Cu 1.792 -1.779 0.025", "Cu 0 -1.755 -1.756", "Cu 0 3.487 0.026", "Cu -0.001 0.027 3.487", "Cu -3.605 -0.006 -0.006", "Cu 3.605 -0.007 -0.007", "Cu 0.001 0.011 -3.566", "Cu 0 -3.566 0.012"], "the atom and its nearest at the top, from its first site": ["Hf 0 0.894 0.894", "Cu 2.058 1.886 -0.098", "Cu 2.056 -0.098 1.888", "Cu -2.058 -0.098 1.886", "Cu -2.056 1.886 -0.1", "Cu 0.001 1.806 -1.745", "Cu -0.001 -0.018 3.533", "Cu 0 -1.746 1.807", "Cu 0 3.534 -0.019", "Cu -1.729 -1.705 0.043", "Cu -1.728 0.042 -1.705", "Cu 1.728 3.493 1.745", "Cu 1.728 1.746 3.493", "Cu -1.728 1.745 3.492", "Cu -1.729 3.492 1.745", "Cu 1.728 0.043 -1.704", "Cu 1.729 -1.704 0.043", "Cu 0 3.535 3.535", "Cu 0 -1.747 -1.747"]}, "notes_on_the_results": {"doubts": ["Even the cell's outer half moves by 0.07 Å (rms), so the strain fills the cell. "]}, "run_times": ["r²SCAN relaxation of the perfect crystal (1 atoms): 4 s on 8 vCPUs (AMD EPYC).", "r²SCAN relaxations and nudged elastic band in the DFT code (63 atoms): 3,433 s on 16 vCPUs (Intel Xeon Platinum 8488C).", "r²SCAN single points along a jump, with their models in local orbitals, in the DFT code (63 atoms): 401 s on 16 vCPUs (AMD EPYC).", "PBEsol stresses of the perfect crystal, for its volume, in the DFT code (1 atoms): 5 s on 8 vCPUs (AMD EPYC).", "PBEsol single points along a jump, with their models in local orbitals, in the DFT code (63 atoms): 394 s on 16 vCPUs (AMD EPYC).", "RPBE stresses of the perfect crystal, for its volume, in the DFT code (1 atoms): 6 s on 8 vCPUs (AMD EPYC).", "RPBE single points along a jump, with their models in local orbitals, in the DFT code (63 atoms): 721 s on 16 vCPUs (AMD EPYC).", "LAK stresses of the perfect crystal, for its volume, in the DFT code (1 atoms): 6 s on 8 vCPUs (AMD EPYC).", "LAK single points along a jump, with their models in local orbitals, in the DFT code (63 atoms): 376 s on 16 vCPUs (AMD EPYC).", "r²SCAN residual resistivity in the DFT code (63 atoms): 140 s on 16 vCPUs (Intel Xeon 6975P-C)."]}